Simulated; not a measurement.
{"formula": "Sc8CSe4S3", "space_group": "R-3m", "property": "optical response and colour of a metal", "method": {"name": "r²SCAN", "program": "dft", "known_error": "In our tests on 21 metals, its reflectance near 633 nm missed the measured one by 4 percentage points in the median, but by 19 to 28 in copper, TiN and AuAl₂, and in an earlier test by 38 in VN."}, "notes": ["The spectrum is that of independent particles, without local fields or spin–orbit coupling. The free electrons' damping isn't calculated, but taken as 0.1 eV. The transitions between bands are smeared by 0.1 eV, and their lifetimes, which would smooth peaks and dips, are left out.", "A reflectance is a flat surface's at normal incidence, and the colour is that of its mirror reflection in daylight. They and ε are means over polarisations. The film is free-standing and has that mean ε, and the sunlight is AM1.5G. The sphere is far smaller than the wavelength, and a value for a range is a mean over photon energy.", "The lowest plasmon is taken as the first energy at which ε₁ rises through zero with an ε₂ under 2, or under 5 if that zero is sharp. The strongest peak of energy loss can lie far higher. Over 8 eV ε₁ often grazes zero, so the plasmon can be many eV wide, and another zero could have counted. Its energy hasn't been tested against measurement."], "structure": {"cell": {"a": 7.413, "c": 18.566}, "sites": [["Sc", "6c", 0, 0, 0.2585], ["Sc", "18h", 0.1516, 0.8484, 0.0702], ["C", "3a", 0, 0, 0], ["Se", "3b", 0, 0, 0.5], ["Se", "9d", 0.5, 0, 0.5], ["S", "9e", 0.5, 0, 0]], "relaxed_in": "r²SCAN", "starting_structure": "a calculated one from the Alexandria database"}, "values": {"unscreened_plasma_energy_of_free_electrons_eV": 2.79, "least_unscreened_plasma_energy_over_polarisations_eV": 2.29, "polarisation_of_plasmon_and_onset": "across c", "lowest_plasmon_eV": 18.98, "interband_onset_eV": null, "reflectance_percent": {"450 nm": 24, "550 nm": 23, "633 nm": 38, "650 nm": 41}, "permittivity_at_633_nm": {"ε1": -0.97, "ε2": 5.4}, "interband_ε2": {"0.5 eV": 41, "0.75 eV": 28, "1 eV": 17, "1.25 eV": 13, "1.5 eV": 10, "2 eV": 4.9, "3 eV": 4.6, "5 eV": 8.5}, "plasmonic_quality_−ε1/ε2_at_633_nm": 0.18, "colour_CIELAB": {"L*": 57, "a*": 12, "b*": 3, "C*": 12}, "sunlight_absorbed_by_an_opaque_piece_percent": 54, "daylight_through_a_10_nm_film_percent": 63, "width_of_hyperbolic_range_eV": 0.03, "absorption_of_a_small_sphere_in_water_um2_per_um3": {"400 to 700 nm": 23, "700 to 1350 nm": 12}, "mean_interband_ε2_from_800_to_2500_nm": 20}, "ground_state": {"method": "r²SCAN", "program": "dft", "energy_above_hull_meV_per_atom": 15, "magnetic_order": "none"}, "notes_on_the_results": {"notes": ["The free electrons' plasma energy is 2.79 eV (3.0 across c and 2.3 along c). The plasmon is given for light polarised across c, where the crystal conducts best. That polarisation's ε₁ first rises through zero at 2.05 eV, but with an ε₂ of 3.4 that is too damped to count as a plasmon. With such a loss a zero counts only if its width is under a fifth of its energy, and this one's width is 0.51 eV. The lowest zero that is sharp, or has little loss, is the plasmon at 18.98 eV.", "Up to 8 eV, the mean ε₂ of the transitions between bands has a local peak of 8.9 at 5.2 eV. For light polarised across c, the ε₂ of the transitions between bands is already over 1 at 0.3 eV, the lowest energy that is looked at, so no onset is given. A clear window, in which it stays under 1 just above the plasmon, is looked for only where the plasmon lies under 5 eV.", "At 633 nm, depending on the polarisation, it reflects 36% across c and 41% along c, a contrast of 6 points by the unrounded values.", "Between 0.5 and 5 eV, a small sphere of it in water absorbs with its most prominent peak at 1.91 eV, where its cross-section for each volume is 35 μm² per μm³ and ε is −1.7 + 4.0i for the polarisation that absorbs most. The sphere's plasmon needs ε₁ near −3.5 and a small ε₂.", "From 0.72 eV to 1.75 eV, ε₁ is negative for one polarisation and positive for another, and that is the widest of several such stretches. But to count as hyperbolic it has to be larger in size than ε₂ in both, and no such range is 0.05 eV wide. Within that stretch it comes nearest at 1.00 eV, where ε is −22 + 21i across c and 13 + 13i along c."]}, "run_times": {"this_property": ["r²SCAN single point with independent-particle optics (16 atoms, 6×6×6 k-mesh, 214 bands, k·p interpolation between the k-points): 2.3 min on 4 vCPUs (AMD EPYC)."]}}